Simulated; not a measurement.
{"formula": "Pt3Ge2", "space_group": "Cmcm", "property": "Bader charges", "method": {"name": "r²SCAN, with Bader's analysis of the density", "program": "our DFT code", "known_error": "In our tests on over 100 crystals, our DFT code's and VASP's mean charges of an element differed by 0.01 e in the median, and by about 0.3 e at most, in perchlorates, where our DFT code's match a calculation with all the electrons."}, "notes": ["A Bader charge is not an oxidation state: in a salt it's usually smaller, and in an alloy it also counts how the atoms share the space.", "Our own script averages the atoms' charges, and gives any maximum of the density on a bond between two like atoms of a non-metal or metalloid to those atoms.", "Electrons between the atoms, as in an electride, count as an atom's unless the density has a maximum there.", "The values leave out spin–orbit coupling.", "The remaining notes are on the crystal's structure and ground state.", "A measured crystal that otherwise matches it is reported with a distortion to a lower symmetry, which the calculated one lacks."], "structure": {"cell": {"a": 3.478, "b": 12.238, "c": 7.605}, "sites": [["Pt", "4c", 0, 0.4653, 0.25], ["Pt", "8f", 0, 0.34, 0.5585], ["Ge", "4a", 0, 0, 0], ["Ge", "4c", 0, 0.2567, 0.25]], "relaxed_in": "r²SCAN", "starting_structure": "a calculated one from the Materials Project"}, "values": {"mean_charges_e": {"Pt": -0.47, "Ge": 0.71}, "mean_basin_volumes_Å3": {"Pt": 18.5, "Ge": 12.8}}, "ground_state": {"method": "r²SCAN", "program": "our DFT code", "energy_above_hull_meV_per_atom": 10, "magnetic_order": "none"}, "run_times": {"this_property": ["Our DFT code, r²SCAN single point with Bader charges (10 atoms, 540 k-points): 65 s on 4 vCPUs (Intel Xeon)."]}}